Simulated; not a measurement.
{"formula": "Sr3Mg2", "space_group": "R-3c", "property": "Bader charges", "method": {"name": "r²SCAN, with Bader's analysis of the density", "program": "our DFT code", "known_error": "In our tests on over 100 crystals, our DFT code's and VASP's mean charges of an element differed by 0.01 e in the median, and by about 0.3 e at most, in perchlorates, where our DFT code's match a calculation with all the electrons."}, "notes": ["A Bader charge is not an oxidation state: in a salt it's usually smaller, and in an alloy it also counts how the atoms share the space.", "Our own script averages the atoms' charges, and gives any maximum of the density on a bond between two like atoms of a non-metal or metalloid to those atoms.", "Electrons between the atoms, as in an electride, count as an atom's unless the density has a maximum there."], "caution": "The crystal's structure or ground state is in some doubt; see the notes after the results.", "structure": {"cell": {"a": 10.648, "c": 12.556}, "sites": [["Sr", "18e", 0.3256, 0, 0.25], ["Mg", "12c", 0, 0, 0.1243]], "relaxed_in": "r²SCAN", "starting_structure": "a calculated one from the Open Quantum Materials Database"}, "values": {"mean_charges_e": {"Sr": 0.98, "Mg": -1.48}, "mean_basin_volumes_Å3": {"Sr": 30.6, "Mg": 56.8}}, "ground_state": {"method": "r²SCAN", "program": "our DFT code", "energy_above_hull_meV_per_atom": 84, "magnetic_order": "ferromagnetic", "kind_of_order_is_decided_in_this_method": false}, "notes_on_the_results": {"notes": ["The remaining notes are on the crystal's structure and ground state.", "Another structure of this formula, one from Alexandria in space group P4/mmm, lies 50 meV per atom below the crystal.", "The magnetic order is undecided, since the lowest states are too close to rank with confidence. DFT often gives a metal weak moments that the real one lacks, so this one's may not be real."]}, "run_times": {"this_property": ["Our DFT code, r²SCAN single point with Bader charges, 2 runs (10 atoms, 256 k-points, spin-polarised): 27 to 47 s each on 16 vCPUs (Intel Xeon)."]}}